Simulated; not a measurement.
{"material": "amorphous HfO₂", "defect": "Yb in place of Hf", "method": "These results are calculated by density functional theory, in the hybrid HSE06 unless a key names another functional. The film is modelled by 6 periodic cells, with no surface, which were chosen from 12 for a low energy and a wide gap. First the learned potential PET-MAD-S 1.6 quenched them from the melt at about 70 K/ps, with springs to keep hot anions from pairing. r²SCAN then aged each by keeping whichever of over 100 local disturbances lowered it, and r²SCAN+rVV10 relaxed it to zero stress. Plain r²SCAN then relaxed its atoms once more. Each site is a random Hf atom of a cell. The film only relaxes about the defect, and isn't melted or annealed with it, so an impurity that was there during growth may be bonded otherwise. Our plane-wave PAW DFT code relaxed each charge at fixed volume and spin, first in r²SCAN (500 eV) from distorted starts and from the neighbouring charges' structures, and then in HSE06 (450 eV) from the best of those, at Γ. Spin–orbit coupling and zero-point motion are left out. Charged cells have Kumagai and Oba's correction, and vertical levels that of Gake et al., both in our own code, with the film's dielectric constants from perturbation theory in r²SCAN, at Γ in one to three of its cells.", "known_error": "In our tests, mostly on vacancies, H and main-group guests in oxides and nitrides, a site's thermodynamic level in HSE06 moved by 0.05 eV in VASP at the same structures (root mean square), by 0.2 in a cell four times as large, and by 0.2 with 60% more starts, which moved a mean of six sites by 0.1. Most hardly moved, and a few by 1 eV or more. Those starts moved HSE06's vertical levels by 0.4 eV, and formation energies in both HSE06 and r²SCAN by 0.2, apart from two sites in Si₃N₄. Where we compared them, HSE06's gaps of such cells lay from about 1.5 eV under measured ones (SiO₂ and AlN) to about 1 over (Nb₂O₅), so whether a level near an edge is in a real film's gap isn't settled.", "check_against_measurements": "In HSE06, eleven vertical levels in amorphous oxides were 0.9 eV from measured absorption, photoemission and detrapping energies (root mean square), which misses our bar of 0.6, though an absorption also has the attraction that these leave out. The error in a change was 1.2 eV, against 2.1 for predicting none. HSE06's thermodynamic levels in two silicate glasses failed against redox potentials in melts: under 80% of pairs were in order, and changes were worse than predicting none. A melt compensates each charge and these cells don't, and the errors follow the defect's charge, by about 1 eV for each unit.", "warnings": ["Where a relaxed state has an unpaired hole on the film's anions, its spin was only tried parallel to the 4f shell's."], "definitions": "A level is the Fermi level at which two relaxed charges are equal in energy, whatever barrier lies between them. A vertical level keeps the atoms of its first charge, and has no attraction between electron and hole. Each method's edges are its own highest filled and lowest empty levels of the same cell with nothing added. They can be tail states, and they and the film's own traps can lie on the miscoordinated atoms that a fast quench leaves. U is the level at which a charge gains an electron less that at which it loses one. It is given only at sites where every carrier is on or beside the defect, and the spin on the Yb changes in both steps with no bond between anions made or broken, so its mean needn't be the difference of the mean levels. A carrier counts as spread if under about half of it lies in a sphere of 15 atoms' volume. So small a cell can't hold a shallow, hydrogen-like state. A state with no unpaired electron is spin-restricted. Each method has its own state of each charge, which is the lowest that it found, except that one with a spread carrier has to be 0.7 eV lower to count, and one with a carrier trapped elsewhere 0.5 eV. Charges that weren't tried can be lower, as the film itself can trap further carriers. A bond is any contact within 0.45 Å of the covalent radii's sum that no third atom bridges at over 80°. Formation energies have the Fermi level at the method's own valence edge, and exchange atoms with fcc Yb and hcp Hf. They leave out what the glass itself gained, where undoing the defect shows a gain. If the Yb held all the change, its formal valence would be the charge plus 4. An atom's spin or share is that in its Voronoi cell.", "charges_tried": ["0", "−1", "−2"], "site": "1 of 6", "place_angstrom": [7.89, 0.35, 2.36], "bonds_of_the_Hf_that_was_there_in_r2scan": "O at 2.01, O at 2.10, O at 2.12, O at 2.13, O at 2.14, O at 2.17, O at 2.28 Å", "the_host_cells_atoms_by_number_of_bonds_in_r2scan": {"Hf": {"6": 14, "7": 14, "8": 8}, "O": {"2": 1, "3": 41, "4": 29, "5": 1}}, "structure_before_relaxing_made_from_the_r2scan_host": {"lattice_angstrom": [[10.566, 0.143, -0.157], [0.142, 10.863, -0.103], [-0.16, -0.101, 11.085]], "positions_angstrom": {"Hf1": [2.83, 9.88, 4.2], "Hf2": [1.1, 7.46, 5.82], "Hf3": [1.39, 3.92, 6.67], "Hf4": [3.85, 0.9, 6.82], "Hf5": [7.63, 8.93, 0.02], "Hf6": [0.51, 0.97, 2.54], "Hf7": [5.43, 5.91, 0.82], "Hf8": [6.88, 2.79, 9.57], "Hf9": [0.2, 3.37, 9.79], "Hf10": [7.76, 5.95, 9.0], "Hf11": [4.7, 8.28, 9.58], "Hf12": [6.27, 1.46, 5.02], "Hf13": [2.4, 4.17, 1.29], "Hf14": [4.3, 10.54, 1.34], "Hf15": [9.91, 8.02, 3.05], "Hf16": [9.15, 10.54, 5.29], "Hf17": [3.37, 2.3, 9.87], "Hf18": [4.66, 7.24, 6.59], "Hf19": [9.37, 0.56, 10.02], "Hf20": [6.86, 10.21, 8.13], "Hf21": [10.09, 8.23, 8.78], "Hf22": [8.76, 3.55, 6.16], "Hf23": [6.33, 8.5, 3.11], "Hf24": [0.06, 4.59, 3.46], "Hf25": [2.98, 2.38, 4.25], "Hf26": [1.3, 10.69, 7.79], "Hf27": [5.25, 2.62, 1.64], "Hf28": [8.43, 3.65, 1.19], "Hf29": [0.07, 6.25, 0.44], "Hf30": [7.87, 7.48, 5.91], "Hf31": [2.57, 5.91, 9.0], "Hf32": [5.49, 4.24, 6.86], "Hf33": [1.37, 9.25, 11.39], "Hf34": [6.95, 5.21, 3.91], "Hf35": [3.57, 5.76, 3.68], "O36": [3.37, 9.23, 10.92], "O37": [9.57, 8.49, 5.09], "O38": [4.22, 0.54, 4.81], "O39": [8.63, 4.25, 3.15], "O40": [2.27, 2.12, 6.36], "O41": [9.65, 5.28, 9.69], "O42": [1.65, 5.54, 2.61], "O43": [7.63, 1.1, 8.89], "O44": [7.4, 4.0, 7.93], "O45": [3.64, 5.94, 1.58], "O46": [0.39, 12.24, 8.94], "O47": [6.81, 3.52, 5.24], "O48": [5.11, 5.43, 5.17], "O49": [10.19, 3.73, 7.6], "O50": [8.99, 2.66, 10.37], "O51": [10.46, 3.65, 5.08], "O52": [4.62, 2.68, 5.79], "O53": [3.1, 7.26, 5.18], "O54": [4.35, 1.15, 11.2], "O55": [5.33, 8.9, 7.7], "O56": [0.48, 11.11, 0.58], "O57": [2.15, -0.59, 2.12], "O58": [1.9, 2.61, -0.04], "O59": [2.14, 3.74, 8.69], "O60": [1.23, 8.68, 4.12], "O61": [7.28, 10.46, 4.15], "O62": [7.04, 4.73, 10.56], "O63": [3.84, 1.41, 2.5], "O64": [6.16, 7.8, 1.01], "O65": [2.97, 0.69, 8.67], "O66": [1.38, 2.88, 2.81], "O67": [6.01, 9.84, 10.01], "O68": [10.43, 4.32, 0.96], "O69": [8.49, 10.78, 0.35], "O70": [8.93, 7.05, 7.67], "O71": [0.64, 8.7, 7.35], "O72": [0.51, 8.13, 1.46], "O73": [8.61, 9.6, 9.19], "O74": [5.5, 6.5, 3.01], "O75": [8.98, 7.48, 10.52], "O76": [10.68, 6.4, 4.44], "O77": [6.57, 1.85, 3.04], "O78": [4.28, 3.85, 0.23], "O79": [2.4, 4.37, 4.91], "O80": [1.57, 5.08, 10.73], "O81": [3.95, 5.31, 7.51], "O82": [3.97, 3.81, 2.96], "O83": [7.83, 7.12, 3.82], "O84": [8.25, 5.44, 5.61], "O85": [5.99, 8.08, 5.23], "O86": [9.84, 10.76, 3.3], "O87": [0.06, 11.17, 6.43], "O88": [6.11, -0.6, 1.78], "O89": [9.62, 6.34, 2.04], "O90": [6.39, 6.3, 7.3], "O91": [4.21, 6.37, 10.19], "O92": [3.28, 7.69, 8.19], "O93": [6.61, 7.43, 9.67], "O94": [6.91, 2.36, 0.45], "O95": [5.85, 0.65, 6.95], "O96": [9.22, 1.97, 2.02], "O97": [1.09, 7.4, 10.07], "O98": [8.2, 1.56, 5.74], "O99": [6.47, 4.42, 1.95], "O100": [8.0, 9.49, 6.66], "O101": [0.52, 9.84, 9.56], "O102": [8.29, 8.94, 2.13], "O103": [1.32, 5.94, 7.26], "O104": [1.69, 0.76, 4.18], "O105": [2.78, 10.13, 6.31], "O106": [4.37, 9.18, 3.05], "O107": [5.03, 2.86, 8.65], "Yb108": [7.89, 0.35, 2.36]}}, "gap_in_hse06_ev": 5.63, "gap_in_r2scan_ev": 4.49, "levels": [{"charges": "0/−1", "above_valence_edge_in_hse06_ev": 0.81, "below_conduction_edge_in_hse06_ev": 4.83, "above_valence_edge_in_r2scan_ev": 0.24, "notes_on_hse06": ["Here the spin changes on the atoms beside the Yb, and hardly on the Yb itself."]}, {"charges": "−1/−2", "above_valence_edge_in_hse06_ev": 5.32, "below_conduction_edge_in_hse06_ev": 0.31, "above_valence_edge_in_r2scan_ev": 3.66}], "vertical_levels": [{"from_charge": "0", "to_charge": "−1", "above_valence_edge_in_hse06_ev": 2.32, "below_conduction_edge_in_hse06_ev": 3.31}, {"from_charge": "−1", "to_charge": "−2", "above_valence_edge_in_hse06_ev": 6.16, "below_conduction_edge_in_hse06_ev": -0.53, "notes_on_hse06": ["Here it lies within the conduction band."]}, {"from_charge": "−2", "to_charge": "−1", "above_valence_edge_in_hse06_ev": 4.41, "below_conduction_edge_in_hse06_ev": 1.23}], "states_in_hse06": [{"charge": "0", "unpaired_electrons": 2, "carriers": "on or beside the defect", "lowest_of_the_charges_tried_at_fermi_levels": "below 0.81 eV", "formation_energy_in_r2scan_ev": 3.79, "bonds_of_the_added_Yb": "O at 2.16, O at 2.19, O at 2.20, O at 2.23, O at 2.23, O at 2.24, O at 2.41, O at 2.85 Å", "atoms_with_most_spin": [{"atom": "Yb108", "spin": 0.99}, {"atom": "O69", "spin": 0.75, "from_the_added_atom_angstrom": 2.2, "bonds": "Hf at 2.12, Yb at 2.16, Hf at 2.17 Å"}, {"atom": "O56", "spin": 0.17, "from_the_added_atom_angstrom": 3.3, "bonds": "Hf at 2.09, Hf at 2.10, Hf at 2.12 Å"}], "other_minima": [{"uncorrected_energy_over_this_in_hse06_ev": 0.07, "unpaired_electrons": 2, "carriers": "some trapped elsewhere in the film"}, {"uncorrected_energy_over_this_in_hse06_ev": 0.13, "unpaired_electrons": 2}], "unpaired_electrons_tried_in_either_method": [2], "starts": {"HSE06": 3, "r²SCAN": 9}, "largest_force_ev_per_angstrom": 0.022, "relaxed_positions_of_atoms_that_moved_over_0.15_angstrom": {"O56": [0.12, 10.86, 0.64], "O69": [8.39, 10.86, 0.21], "O77": [6.45, 1.95, 3.12]}}, {"charge": "−1", "unpaired_electrons": 1, "carriers": "on or beside the defect", "lowest_of_the_charges_tried_at_fermi_levels": "above 0.81 eV and below 5.32 eV", "formation_energy_in_r2scan_ev": 4.03, "correction_included_in_hse06_ev": 0.13, "bonds_of_the_added_Yb": "O at 2.10, O at 2.19, O at 2.23, O at 2.23, O at 2.25, O at 2.27, O at 2.41, O at 2.84 Å", "atoms_with_most_spin": [{"atom": "Yb108", "spin": 0.99}], "unpaired_electrons_tried_in_either_method": [1], "starts": {"HSE06": 2, "r²SCAN": 9}, "largest_force_ev_per_angstrom": 0.037, "relaxed_positions_of_atoms_that_moved_over_0.15_angstrom": {"O77": [6.45, 1.95, 3.11]}}, {"charge": "−2", "unpaired_electrons": 0, "carriers": "on or beside the defect", "lowest_of_the_charges_tried_at_fermi_levels": "above 5.32 eV", "formation_energy_in_r2scan_ev": 7.7, "correction_included_in_hse06_ev": 0.46, "bonds_of_the_added_Yb": "O at 2.17, O at 2.27, O at 2.29, O at 2.30, O at 2.35, O at 2.35, O at 2.57, O at 2.76 Å", "unpaired_electrons_tried_in_either_method": [0], "starts": {"HSE06": 1, "r²SCAN": 9}, "largest_force_ev_per_angstrom": 0.036, "relaxed_positions_of_atoms_that_moved_over_0.15_angstrom": {"O69": [8.57, 10.7, 0.24], "O77": [6.35, 2.04, 3.17], "O88": [6.04, -0.73, 1.71], "O96": [9.41, 2.15, 2.02], "Yb108": [7.84, 0.51, 2.33]}}]}